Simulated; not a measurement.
{"formula": "C4H18Cl4CoN8O4", "space_group": "P2_1/c", "property": "orbital make-up of the electronic states", "method": {"name": "r²SCAN+rVV10, with Löwdin's projections of the states", "program": "our DFT code", "known_error": "In our tests on 61 crystals, our DFT code and VASP agreed within 0.05 eV on a centre and 1 point on a share nine times in ten, but another choice of orbitals often changes a share by 10 to 60% of itself, and typically moves a centre by 0.1 eV, or by 0.3 for an early metal's d and 0.7 for a metal's p."}, "notes": ["Our DFT code projects the states on free atoms' orbitals, made orthogonal by Löwdin's method, and our own script averages over energy, so counts and shares are approximate.", "The remaining notes are on the crystal's structure and ground state.", "Without a U, the gap in r²SCAN+rVV10 of a compound with moments on an open d shell can be several times too narrow.", "r²SCAN+rVV10 can choose the wrong magnetic order, or give one to a crystal that really has none."], "values": {"filled_shells": null, "shares_of_the_band_edges_percent": null}, "structure": {"cell": {"a": 6.23, "b": 11.231, "c": 11.663, "beta": 108.93}, "sites": [["Co", "2a", 0, 0, 0], ["C", "4e", 0.2227, 0.1262, 0.6507], ["C", "4e", 0.2453, 0.5897, 0.1258], ["O", "4e", 0.2072, 0.132, 0.9687], ["O", "4e", 0.2548, 0.1515, 0.5536], ["N", "4e", 0.2008, 0.2057, 0.7304], ["N", "4e", 0.2037, 0.0087, 0.683], ["N", "4e", 0.2327, 0.6938, 0.1764], ["N", "4e", 0.2924, 0.5817, 0.0236], ["H", "4e", 0.1447, 0.5062, 0.2537], ["H", "4e", 0.1835, 0.1801, 0.8108], ["H", "4e", 0.2081, 0.2058, 0.2131], ["H", "4e", 0.2272, 0.6961, 0.2626], ["H", "4e", 0.2123, 0.2132, 1.0045], ["H", "4e", 0.2615, 0.7298, 0.6375], ["H", "4e", 0.2891, 0.5006, 0.9852], ["H", "4e", 0.3198, 0.6574, 0.9831], ["H", "4e", 0.3664, 0.1071, 0.9963], ["Cl", "4e", 0.2214, 0.5037, 0.7139], ["Cl", "4e", 0.2723, 0.6374, 0.4545]], "relaxed_in": "r²SCAN+rVV10", "starting_structure": "a measured one from the Crystallography Open Database"}, "ground_state": {"method": "r²SCAN+rVV10", "program": "our DFT code", "energy_above_hull_meV_per_atom": 44, "magnetic_order": "antiferromagnetic"}, "notes_on_the_results": {"notes": ["A run for this analysis departs from the ground state's: the gap between the same k-points is 1.57 eV in place of 1.82. So one of the two isn't converged, or they are in different states. For that reason its figures, which follow, don't count as the crystal's values. Filled states per atom, of the shells that this analysis covers, with their centre, and in brackets their mean energies around the 10% and the 90% mark: Co 3d, 7.3 electrons at −1.92 eV (−4.47 to −0.05); C 2p, 1.6 electrons at −7.71 eV (−10.49 to −5.72); O 2p, 4.9 electrons at −5.26 eV (−9.06 to −2.48); N 2p, 3.9 electrons at −6.56 eV (−10.74 to −2.20); H 1s, 0.4 electrons at −8.83 eV (−11.07 to −6.57); Cl 3p, 5.7 electrons at −2.45 eV (−3.75 to −1.52). Energies are from the valence-band top, and states are counted down to −12 eV. A shell may have gaps between its marks, and a little weight in a distant band can pull either one far out.", "A run for this analysis departs from the ground state's: the gap between the same k-points is 1.57 eV in place of 1.82. So one of the two isn't converged, or they are in different states. For that reason its figures, which follow, don't count as the crystal's values. States within 0.3 eV of the valence-band top: 90% Co 3d and 8% Cl 3p. The highest filled state itself is 88% Co 3d and 11% Cl 3p. States within 0.3 eV of the conduction-band bottom: 93% Co 3d, 3% Cl 3p and 2% O 2p. The lowest empty state itself is 93% Co 3d, 3% Cl 3p and 2% O 2p. The analysis covers only Co 3d, C 2p, O 2p, N 2p, H 1s and Cl 3p, so any other shell, such as the s of Co, counts among the other orbitals, however large its part."]}, "run_times": {"this_property": ["Our DFT code, r²SCAN+rVV10 single point with density of states (156 atoms, 3×3×3 k-mesh, 5×5×5 k-mesh for the density of states, spin-polarised): 14 min on 16 vCPUs (Intel Xeon)."]}}